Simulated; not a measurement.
{"formula": "NbO2", "space_group": "P2_1/c", "property": "electric field gradients and quadrupole couplings", "method": {"name": "r²SCAN", "program": "dft", "known_error": "In our tests on 74 crystals, 83 quadrupole couplings of various elements lay typically 10% from the measured ones, and within 25% four times in five, though small ones can be far off."}, "notes": ["The gradients are for atoms at rest. Vzz is the tensor's principal value of largest size. A coupling is the size of eQVzz/h, for the isotope's tabulated quadrupole moment Q (Stone, IAEA, INDC(NDS)-0833, 2021). A site's number counts its element's sites in the structure's order."], "caution": "Some of these results are doubtful; see the notes after them.", "structure": {"cell": {"a": 5.663, "b": 5.284, "c": 9.724, "beta": 93.97}, "sites": [["Nb", "4e", 0.1252, 0.0908, 0.3745], ["Nb", "4e", 0.3751, 0.6614, 0.3697], ["O", "4e", 0.1078, 0.0347, 0.7721], ["O", "4e", 0.1537, 0.694, 0.0101], ["O", "4e", 0.3604, 0.1974, 0.9884], ["O", "4e", 0.4168, 0.5184, 0.7669]], "relaxed_in": "r²SCAN", "starting_structure": "a guess, made by putting other elements into another crystal's structure, and relaxing or resizing it with learned potentials"}, "values": {"sites": {"Nb1": {"Vzz_1e21_V_per_m2": -3.98, "asymmetry": 0.89, "Vzz_axis": "at 67° to its shortest bond (to O)", "isotope": "93Nb", "quadrupole_coupling_size_MHz": 30.8, "highest_NQR_line_MHz": 4.79}, "Nb2": {"Vzz_1e21_V_per_m2": 5.36, "asymmetry": 0.73, "Vzz_axis": "at 43° to its shortest bond (to O)", "isotope": "93Nb", "quadrupole_coupling_size_MHz": 41.5, "highest_NQR_line_MHz": 6.6}, "O1": {"Vzz_1e21_V_per_m2": -2.65, "asymmetry": 0.54, "isotope": "17O", "quadrupole_coupling_size_MHz": 1.64, "highest_NQR_line_MHz": 0.469}, "O2": {"Vzz_1e21_V_per_m2": -1.34, "asymmetry": 0.65, "isotope": "17O", "quadrupole_coupling_size_MHz": 0.832, "highest_NQR_line_MHz": 0.233}, "O3": {"Vzz_1e21_V_per_m2": -2.74, "asymmetry": 0.64, "isotope": "17O", "quadrupole_coupling_size_MHz": 1.7, "highest_NQR_line_MHz": 0.476}, "O4": {"Vzz_1e21_V_per_m2": 1.3, "asymmetry": 0.75, "isotope": "17O", "quadrupole_coupling_size_MHz": 0.807, "highest_NQR_line_MHz": 0.222}}}, "ground_state": {"method": "r²SCAN", "program": "dft", "energy_above_hull_meV_per_atom": 38, "magnetic_order": "none"}, "notes_on_the_results": {"notes": ["By Löwdin's projections, Nb1's d orbitals hold 3.29 electrons, and dxy + dx²−y² − (dxz + dyz)/2 − dz² is −0.35, with z along the axis of Vzz; Nb2's d orbitals hold 3.24 electrons, and dxy + dx²−y² − (dxz + dyz)/2 − dz² is +0.46, with z along the axis of Vzz. These counts move charge from anions to cations, so they compare only between sites with like neighbours, and to about 0.03 electron. A positive imbalance makes Vzz more positive, but uneven p orbitals, which aren't counted, often outweigh it.", "Where the asymmetry is near 1, Vzz's sign and axis say little.", "The remaining notes are on the crystal's structure and ground state.", "The crystal lies 38 meV per atom above another structure of this formula, one from the Materials Project in space group I4_1/a.", "In r²SCAN, a gap as narrow as this crystal's is often half the real one, or less."]}, "run_times": {"this_property": ["r²SCAN single point with electric field gradients (24 atoms, 144 k-points): 9 s on 16 vCPUs (AMD EPYC).", "r²SCAN single point (24 atoms, 144 k-points): 11 s on 16 vCPUs (AMD EPYC).", "Together these used 5.3 vCPU-minutes."]}}